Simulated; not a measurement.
{"formula": "SrRhSbO6", "space_group": "P312", "property": "magnetic ground state among collinear orders", "method": {"name": "r²SCAN", "program": "dft", "known_error": "On insulators without a U in our tests, it told rightly whether a magnet has a net moment or is an antiferromagnet in 124 of 135, missed measured ordered moments by 0.4 μB on average, and gave an order to 9 of 22 that really have none. Its competing phases and elements may have used one too. Put on one zero, their energies agreed within 0.13 meV per atom in nine of ten, but about one magnetic run in fifty ended in another state."}, "notes": ["The moments are spins alone, and a site's is that within a sphere whose radius is about 0.4 of its atom's shortest bond. That holds only a third to three quarters of a 4d or 5d ion's spin.", "The values with spin–orbit coupling rest on a further run, with no atom moved and the spins started along c. All the others leave it out.", "The ground state's two gaps alone don't show whether spin–orbit coupling has inverted the bands.", "The magnetic orders were compared without spin–orbit coupling, which is strong on Rh, and can change which is lowest."], "caution": "Some of these results are doubtful; see the notes after them.", "structure": {"cell": {"a": 5.234, "c": 5.391}, "sites": [["Sr", "1a", 0, 0, 0], ["Rh", "1d", "1/3", "2/3", 0.5], ["Sb", "1f", "2/3", "1/3", 0.5], ["O", "6l", 0.0049, 0.3805, 0.2962]], "relaxed_in": "r²SCAN", "starting_structure": "a calculated one from the Alexandria database"}, "values": {"magnetic_order": "antiferromagnetic", "kind_of_order_is_decided_in_this_method": true, "net_moment_μB_per_formula_unit": 0.0, "site_moments_μB": {"Rh": [0.91, -0.91], "O": [0.13, -0.13]}, "with_spin_orbit": {"sizes_of_spin_moments_μB": {"Rh": 0.9}}, "without_it_on_the_same_k_points": {"sizes_of_spin_moments_μB": {"Rh": 0.9}}, "list_of_orders": [{"order": "the ground state's order (spins opposed in none of the Rh–Rh pairs at 5.23 Å and all at 5.39 Å)", "energy_meV_per_magnetic_atom": -2.1}, {"order": "spins opposed in none of the Rh–Rh pairs at 5.23 Å and half at 5.39 Å", "energy_meV_per_magnetic_atom": -1.0}, {"order": "parallel spins", "energy_meV_per_magnetic_atom": 0}, {"order": "spins opposed in 1/3 of the Rh–Rh pairs at 5.23 Å and all at 5.39 Å", "energy_meV_per_magnetic_atom": 8.3}]}, "ground_state": {"method": "r²SCAN", "program": "dft", "energy_above_hull_meV_per_atom": 82}, "notes_on_the_results": {"notes": ["By their coarse meshes of k-points, the list's energies can be several meV off.", "Spins are parallel out to 5.23 Å, and opposed in all of the Rh–Rh pairs at 5.39 Å and in all at 7.51 Å. The spins form alternating (001) layers, 5.4 Å apart.", "This is the lowest state found from seven collinear starts. The list's distances and energies, per Rh, are from rougher runs with fewer k-points, on the structure relaxed from parallel spins. With the full k-points, and relaxed only where that promised a gain, this state lies 2.0 meV per Rh below parallel spins. Relaxing this order promised next to no gain, so its structure is the one to which the parallel start relaxed. The list leaves out further states, from +17.1 up.", "Without a U, the gap in r²SCAN of a compound with moments on an open d shell can be several times too narrow."]}}